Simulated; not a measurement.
{"formula": "La2Zn2Sn", "space_group": "Cmmm", "property": "plasma frequency and Fermi velocity", "method": {"name": "r²SCAN", "program": "The DFT code and BoltzTraP2 26.3.1", "known_error": "In our tests on 28 metals, its plasma frequencies missed the measured ones by 13% in the median and were mostly too high, most of all in the magnets Fe and FeSn, at 1.7 and 2.6 times the measured."}, "notes": ["BoltzTraP2 interpolated the bands from 688 irreducible k-points. The sums over the Fermi surface are at 300 K, without spin–orbit coupling. The plasma frequency is Drude's, unscreened. All electrons are taken to have one mean free path λ, which isn't calculated. Correlations that make electrons heavier are left out."], "values": {"plasma_frequency_eV": 3.54, "rms_fermi_velocity_1e5_m_per_s": 4.2, "resistivity_times_mean_free_path_1e-16_ohm_m2": 17.6, "lowest_plasma_frequency_eV": 3.4, "highest_plasma_frequency_eV": 3.7, "resistivity_times_mean_free_path_along_best_axis_1e-16_ohm_m2": 14.9, "resistivity_times_mean_free_path_along_worst_axis_1e-16_ohm_m2": 20.6}, "structure": {"cell": {"a": 4.433, "b": 13.51, "c": 4.286}, "sites": [["La", "4i", 0, 0.1168, 0], ["Zn", "4j", 0, 0.2944, 0.5], ["Sn", "2c", 0.5, 0, 0.5]], "relaxed_in": "r²SCAN", "starting_structure": "a calculated one from the Alexandria database"}, "ground_state": {"method": "r²SCAN", "program": "dft", "energy_above_hull_meV_per_atom": 46, "magnetic_order": "none"}, "notes_on_the_results": {"notes": ["The plasma frequency is 3.70 eV along c, 3.51 along b and 3.40 along a, with a root mean square of 3.54. On their own k-mesh, these sums have 0.70 states per eV and atom at the Fermi level.", "The resistivity times λ is 14.9 × 10⁻¹⁶ Ω m² along c, 18.4 along b and 20.6 along a, with a harmonic mean of 17.6."]}, "run_times": {"this_property": ["r²SCAN single point with band energies, 2 runs (5 atoms, 324 k-points): 14 s (bands at 116 k-points) and 19 s (bands at 273 k-points) on 4 vCPUs (AMD EPYC).", "r²SCAN single point with band energies, 3 runs (5 atoms, 324 k-points): from 8 s (bands at 320 k-points) to 10 s (bands at 688 k-points) on 16 vCPUs (AMD EPYC), summing to 26 s.", "BoltzTraP2, band interpolation and Boltzmann transport, 3 runs (5 atoms, 6 bands): from 3 s (116 irreducible k-points) to 6 s (688 irreducible k-points) on 4 vCPUs (AMD EPYC), summing to 12 s.", "Together these used 9.9 vCPU-minutes."]}}